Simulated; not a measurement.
{"material": "amorphous Ti₀.₈La₀.₂O₁.₉ on GaN", "family": "amorphous insulators on GaN and silicon carbide", "design": {"channel": "GaN", "host": "Ti", "guest": "La", "share": 0.2, "nitrogen": 0}, "what": "one cell of amorphous Ti₀.₈La₀.₂O₁.₉", "formula": "La8Ti32O76", "method": "Quenched from the melt with the learned potential PET-MAD, which also gave the vibrations, and relaxed with its cell in r²SCAN (our DFT code). The gap with vibrations is from one snapshot, so its difference from the gap at rest is noisy. A gap is at Γ. It passes over one filled level for every 20 anions, and up to as many empty ones that are spread over fewer than ten atoms. The number of empty levels that are passed over is 1 in r²SCAN, 1 in HSE06, and in dielectric-dependent PBE0 1 at rest and 2 in the snapshot. So those four gaps may not all end on the same level. With 1 empty level passed over in each, and the same filled ones, the gaps would be 3.39, 4.60, 4.99 and 4.50 eV. Our DFT code is version 0.2.0, and VASP is version 6.6.1, in our patched build r10. PET-MAD gives forces in two ways, as the gradient of its energy and by a quicker direct prediction, which needn't agree with it. This cell was quenched with the gradient, and the glasses in the method's own check against measurements with the direct forces. The optical permittivity is from r²SCAN in VASP.", "check_against_measurements": {"summary": "Barriers for holes were compared with 18 photoemission values from three groups, mostly of simple oxides on GaN. A change of insulator within one group's values was 0.63 eV off, against 1.03 eV for predicting no change, but among the metal oxides alone it was hardly better than predicting no change. Barriers for electrons failed the same check (1.6 eV off, no better than no change), and oxynitrides, the interface's own dipole and the other properties are unchecked.", "properties": {"barrier for holes": {"bar": "missed, with an error in a change of 0.63 eV, where 0.5 was allowed and predicting no change gives 1.03", "least_change_taken_as_resolved": "0.65 eV"}}, "failed": {"barrier for electrons": "an error in a change of 1.63 eV, against a bar of 0.50 and 1.60 for predicting no change"}}, "known_limit": "Against 12 measured cases on GaN and SiC, ten of this method's conduction edges were within about 0.8 eV, as often high as low. MgO's was about 3 eV too low, and that of an oxide of Al and Ti 1.5 eV too high. So a change in the barrier for electrons between insulators was no better than predicting none.", "caveats": ["By our own rule, a cell is partly crystallised if its cations' strongest Bragg peak is over half a perfect crystal's. Glassy ones have 0.15 to 0.4 of it, and some lie between.", "The hybrid's gaps of these glasses can miss those of real films by about 2 eV either way. Silica's is 9.9 eV against a measured 8.9 (Afanas'ev and Stesmans, 2000), and MgO's barriers on GaN are 2.3 eV for holes and 0.1 for electrons, against a measured 1.2 and 2.8 (Supardan and colleagues, 2019)."], "quench_ps": 14.4, "partly_crystallised": false, "density_g_cm3": 4.112, "optical_permittivity_zz": 4.729, "gap_ev": {"r2scan": 3.389, "hse06": 4.599, "dielectric_dependent_pbe0": 4.99, "dielectric_dependent_pbe0_with_vibrations": 4.603}, "cations": {"La": {"anions_around": 7.125, "median_bond_angstrom": 2.495}, "Ti": {"anions_around": 5.375, "median_bond_angstrom": 1.925}}, "largest_force_left_ev_angstrom": 0.044, "structure_from_learned_potential": {"lattice_angstrom": [[11.628, 0.0, 0.0], [0.0, 11.628, 0.0], [0.0, 0.0, 11.628]], "sites_fractional": [["O", 0.2918, 0.205, 0.1434], ["O", 0.9291, 0.4807, 0.4526], ["O", 0.5503, 0.1483, 0.5178], ["O", 0.6982, 0.6658, 0.2577], ["Ti", 0.2336, 0.5583, 0.2245], ["O", 0.0905, 0.9306, 0.4798], ["O", 0.5264, 0.4665, 0.8523], ["Ti", 0.9479, 0.1498, 0.3826], ["Ti", 0.3044, 0.278, 0.2983], ["Ti", 0.5428, 0.9976, 0.4782], ["O", 0.4423, 0.2794, 0.3564], ["La", 0.6707, 0.1261, 0.7082], ["Ti", 0.3508, 0.8088, 0.652], ["O", 0.8457, 0.998, 0.0127], ["Ti", 0.9611, 0.0058, 0.5895], ["O", 0.2216, 0.6803, 0.1117], ["Ti", 0.7415, 0.607, 0.9769], ["Ti", 0.8173, 0.8085, 0.7757], ["Ti", 0.5542, 0.6481, 0.28], ["Ti", 0.7918, 0.3763, 0.4374], ["O", 0.2423, 0.8831, 0.2982], ["O", 0.0804, 0.752, 0.2768], ["O", 0.7467, 0.2577, 0.1047], ["O", 0.2819, 0.4105, 0.1951], ["Ti", 0.0678, 0.4075, 0.402], ["Ti", 0.6883, 0.9776, 0.9622], ["O", 0.3094, 0.6107, 0.3452], ["O", 0.4047, 0.7569, 0.8211], ["O", 0.4923, 0.543, 0.1777], ["O", 0.2665, 0.3673, 0.7464], ["O", 0.4575, 0.1072, 0.7585], ["La", 0.2424, 0.055, 0.5459], ["O", 0.636, 0.376, 0.4613], ["O", 0.175, 0.8532, 0.9267], ["O", 0.429, 0.9208, 0.5698], ["O", 0.6622, 0.9347, 0.124], ["Ti", 0.6482, 0.4345, 0.7747], ["Ti", 0.5071, 0.3087, 0.5041], ["O", 0.4369, 0.0064, 0.1334], ["O", 0.4887, 0.7843, 0.2308], ["O", 0.2461, 0.129, 0.3428], ["O", 0.9666, 0.8696, 0.8304], ["O", 0.5407, 0.9015, 0.9295], ["O", 0.6621, 0.9598, 0.5741], ["O", 0.7339, 0.9652, 0.8121], ["Ti", 0.6433, 0.2716, 0.9967], ["O", 0.0364, 0.1588, 0.5212], ["O", 0.2257, 0.3569, 0.4165], ["O", 0.0833, 0.375, 0.5782], ["O", 0.8791, 0.1212, 0.6697], ["O", 0.6523, 0.523, 0.6364], ["O", 0.1074, 0.5269, 0.8294], ["Ti", 0.3311, 0.321, 0.034], ["Ti", 0.1344, 0.8765, 0.7779], ["O", 0.6992, 0.2951, 0.8462], ["O", 0.8592, 0.8165, 0.3605], ["Ti", 0.9898, 0.9498, 0.9698], ["O", 0.8474, 0.5754, 0.0883], ["O", 0.6735, 0.4524, 0.0371], ["O", 0.0676, 0.0769, 0.9575], ["O", 0.7507, 0.7654, 0.9231], ["La", 0.3636, 0.0136, 0.9389], ["Ti", 0.1378, 0.7942, 0.4246], ["O", 0.6359, 0.7529, 0.7272], ["La", 0.2524, 0.6486, 0.905], ["O", 0.3514, 0.4857, 0.9922], ["O", 0.5399, 0.3095, 0.6796], ["O", 0.7205, 0.7257, 0.5099], ["O", 0.0943, 0.5178, 0.2884], ["O", 0.7958, 0.4394, 0.2863], ["O", 0.3518, 0.2246, 0.9073], ["O", 0.8686, 0.8805, 0.6177], ["O", 0.3343, 0.2333, 0.5967], ["O", 0.6521, 0.9373, 0.3597], ["Ti", 0.308, 0.0177, 0.2399], ["Ti", 0.9608, 0.2593, 0.6425], ["Ti", 0.6055, 0.6576, 0.5914], ["Ti", 0.2528, 0.3891, 0.5811], ["O", 0.9483, 0.3654, 0.0938], ["O", 0.0109, 0.8673, 0.1065], ["La", 0.8377, 0.9458, 0.2177], ["Ti", 0.1359, 0.3767, 0.8393], ["O", 0.5223, 0.6264, 0.4395], ["La", 0.0179, 0.5829, 0.6423], ["O", 0.8725, 0.6806, 0.7272], ["Ti", 0.5416, 0.9262, 0.2274], ["O", 0.8737, 0.0199, 0.4431], ["O", 0.9718, 0.0887, 0.2417], ["O", 0.8152, 0.2324, 0.3931], ["La", 0.0633, 0.2123, 0.1084], ["Ti", 0.5094, 0.497, 0.0301], ["O", 0.8398, 0.3429, 0.6024], ["Ti", 0.5564, 0.761, 0.8648], ["O", 0.4414, 0.9985, 0.3464], ["O", 0.4054, 0.441, 0.5284], ["O", 0.0283, 0.2884, 0.3202], ["O", 0.0395, 0.6933, 0.4847], ["O", 0.0147, 0.2956, 0.7858], ["O", 0.7592, 0.5285, 0.8479], ["O", 0.4957, 0.327, 0.052], ["Ti", 0.1585, 0.8275, 0.1603], ["O", 0.0876, 0.0073, 0.6852], ["O", 0.2288, 0.5449, 0.5759], ["O", 0.6171, 0.1166, 0.9564], ["Ti", 0.3634, 0.6024, 0.4984], ["Ti", 0.8115, 0.412, 0.1313], ["La", 0.9007, 0.6327, 0.3045], ["O", 0.2225, 0.9746, 0.1113], ["O", 0.4394, 0.6721, 0.6274], ["O", 0.2762, 0.762, 0.5156], ["Ti", 0.771, 0.8703, 0.481], ["O", 0.5715, 0.6468, 0.9793], ["O", 0.1753, 0.7393, 0.7217], ["O", 0.1713, 0.3414, 0.9859], ["O", 0.2833, 0.9364, 0.7339], ["Ti", 0.4063, 0.2482, 0.7464]]}, "structure_after_r2scan": {"lattice_angstrom": [[11.45, 0.107, 0.204], [0.107, 11.784, -0.021], [0.204, -0.021, 11.553]], "sites_fractional": [["O", 0.2871, 0.2023, 0.1269], ["O", 0.9299, 0.4851, 0.445], ["O", 0.5562, 0.1492, 0.5158], ["O", 0.6906, 0.6381, 0.2558], ["Ti", 0.2651, 0.5596, 0.2179], ["O", 0.1009, 0.9289, 0.4693], ["O", 0.5296, 0.4699, 0.8568], ["Ti", 0.9663, 0.1555, 0.374], ["Ti", 0.3027, 0.2709, 0.29], ["Ti", 0.5382, 0.9993, 0.4909], ["O", 0.4423, 0.2713, 0.3491], ["La", 0.6797, 0.1292, 0.7033], ["Ti", 0.3473, 0.8112, 0.6777], ["O", 0.8464, 0.0077, 0.0176], ["Ti", 0.9704, 0.0004, 0.5767], ["O", 0.2279, 0.676, 0.1158], ["Ti", 0.7465, 0.5983, 0.9745], ["Ti", 0.8128, 0.8075, 0.7759], ["Ti", 0.5444, 0.643, 0.2861], ["Ti", 0.7974, 0.3742, 0.4317], ["O", 0.2498, 0.8653, 0.2805], ["O", 0.0764, 0.7535, 0.2746], ["O", 0.7369, 0.257, 0.1063], ["O", 0.2864, 0.4008, 0.1912], ["Ti", 0.0739, 0.4128, 0.3872], ["Ti", 0.6866, 0.9871, 0.9699], ["O", 0.3035, 0.6208, 0.353], ["O", 0.4046, 0.7542, 0.8379], ["O", 0.4567, 0.5538, 0.1827], ["O", 0.2626, 0.3668, 0.741], ["O", 0.4696, 0.115, 0.753], ["La", 0.2532, 0.0566, 0.533], ["O", 0.6389, 0.3754, 0.45], ["O", 0.1442, 0.8253, 0.9649], ["O", 0.4175, 0.9299, 0.5918], ["O", 0.6555, 0.946, 0.1339], ["Ti", 0.6501, 0.4322, 0.7714], ["Ti", 0.5055, 0.3085, 0.4938], ["O", 0.4264, 0.0004, 0.1454], ["O", 0.4966, 0.7852, 0.2426], ["O", 0.2369, 0.1275, 0.337], ["O", 0.9595, 0.8561, 0.8336], ["O", 0.546, 0.9034, 0.9393], ["O", 0.6593, 0.9586, 0.5835], ["O", 0.7353, 0.9681, 0.819], ["Ti", 0.6369, 0.2769, 0.9986], ["O", 0.0495, 0.1568, 0.5152], ["O", 0.2315, 0.3594, 0.4096], ["O", 0.0829, 0.375, 0.569], ["O", 0.8897, 0.1188, 0.6637], ["O", 0.6543, 0.5255, 0.6366], ["O", 0.0943, 0.5293, 0.8216], ["Ti", 0.3234, 0.3319, 0.0338], ["Ti", 0.1458, 0.9167, 0.8049], ["O", 0.6983, 0.2939, 0.8469], ["O", 0.8467, 0.8142, 0.3535], ["Ti", 0.9778, 0.9218, 0.9739], ["O", 0.8573, 0.5634, 0.0798], ["O", 0.6718, 0.4535, 0.0411], ["O", 0.0777, 0.0323, 0.9216], ["O", 0.7534, 0.756, 0.9242], ["La", 0.3932, 0.0467, 0.9459], ["Ti", 0.1471, 0.7886, 0.418], ["O", 0.63, 0.7543, 0.7352], ["La", 0.2337, 0.6534, 0.9063], ["O", 0.3454, 0.4939, 0.9953], ["O", 0.5463, 0.3154, 0.6741], ["O", 0.7159, 0.7307, 0.5154], ["O", 0.1097, 0.5202, 0.2786], ["O", 0.8127, 0.4287, 0.278], ["O", 0.3667, 0.2434, 0.9003], ["O", 0.8734, 0.883, 0.6137], ["O", 0.3414, 0.2373, 0.5885], ["O", 0.6472, 0.942, 0.3689], ["Ti", 0.2903, 0.0077, 0.2367], ["Ti", 0.9661, 0.2571, 0.6353], ["Ti", 0.6018, 0.6593, 0.5981], ["Ti", 0.2549, 0.3914, 0.5748], ["O", 0.9472, 0.3382, 0.0723], ["O", 0.9818, 0.8546, 0.1194], ["La", 0.8304, 0.9625, 0.2289], ["Ti", 0.1277, 0.3815, 0.8326], ["O", 0.5189, 0.6302, 0.448], ["La", 0.0047, 0.5752, 0.6316], ["O", 0.8621, 0.6824, 0.7148], ["Ti", 0.5349, 0.9281, 0.2442], ["O", 0.8847, 0.0206, 0.438], ["O", 0.9813, 0.0915, 0.2328], ["O", 0.8266, 0.2294, 0.3922], ["La", 0.067, 0.1841, 0.0757], ["Ti", 0.5039, 0.502, 0.0324], ["O", 0.8409, 0.3407, 0.5988], ["Ti", 0.5565, 0.7613, 0.8789], ["O", 0.4276, 0.995, 0.3671], ["O", 0.4061, 0.4411, 0.5215], ["O", 0.0406, 0.2898, 0.3089], ["O", 0.0456, 0.6949, 0.4843], ["O", 0.0155, 0.2892, 0.781], ["O", 0.7656, 0.5196, 0.8444], ["O", 0.4906, 0.3374, 0.0595], ["Ti", 0.1469, 0.8244, 0.1478], ["O", 0.102, 0.9986, 0.677], ["O", 0.2255, 0.5468, 0.5847], ["O", 0.6025, 0.1206, 0.965], ["Ti", 0.3552, 0.6165, 0.5067], ["Ti", 0.8176, 0.4031, 0.1227], ["La", 0.9035, 0.6342, 0.2912], ["O", 0.1906, 0.9863, 0.1187], ["O", 0.4336, 0.6757, 0.6406], ["O", 0.282, 0.765, 0.5221], ["Ti", 0.7705, 0.8701, 0.4853], ["O", 0.5742, 0.6447, 0.9895], ["O", 0.1947, 0.7745, 0.7346], ["O", 0.1682, 0.3399, 0.9765], ["O", 0.2966, 0.9528, 0.7903], ["Ti", 0.4116, 0.2537, 0.7389]]}, "run_times": ["r²SCAN and HSE06 on the channel's crystal in our DFT code (4 atoms): 11 s on 16 vCPUs (Intel Xeon).", "melt and quench of the insulator on the channel with PET-MAD, 10 runs (293 atoms): 932 to 1,775 s each on 16 vCPUs (AMD EPYC).", "r²SCAN relaxation of the stack in our DFT code, 10 runs (383 atoms): 616 to 1,020 s each on 16 vCPUs (AMD EPYC, Intel Xeon).", "melt, quench and vibrations of the glass with PET-MAD, on its energy's gradient, 6 runs (116 atoms): 4,289 to 5,906 s each on 4 vCPUs (AMD EPYC).", "r²SCAN relaxation of the glass in our DFT code, 6 runs (116 atoms): 348 to 1,208 s each on 16 vCPUs (AMD EPYC, Intel Xeon).", "levels of the glass in our DFT code, once with HSE06 and twice with dielectric-dependent PBE0, 6 runs (116 atoms): 371 to 544 s each on 16 vCPUs (AMD EPYC)."]}